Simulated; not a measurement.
{"material": "amorphous Ta₄₃Zr₄₃Y₁₄ oxide", "nominal_atomic_percent": {"O": 68.2, "Ta": 13.67, "Y": 4.45, "Zr": 13.67}, "how_its_cells_were_made": "The learned potential PET-MAD-S 1.6 cooled 6 melts of about 100 atoms (starting temperature 4000 to 4500 K) at 89 to 99 K/ps, with its pressure corrected to DFT's, to 45% of their starting temperature, and then to 300 K in a few ps. VASP, in r²SCAN+rVV10 without spin, then relaxed each glass's atoms and volume at 0 K. Springs kept the hot anions from pairing. So fast a quench leaves more disorder than a real glass has, and the composition may really crystallise or unmix.", "cells": 6, "density": {"method": "The volume that VASP's r²SCAN+rVV10 gave after the learned potential's quench.", "known_error": "It was 4% from the measured density (root mean square) in 45 oxide glasses and dense films.", "g_per_cm3": 6.64}, "thermal_conductivity": {"method": "Calculated by the harmonic theory of Allen and Feldman, in r²SCAN+rVV10 without spin, by our plane-wave PAW DFT code. That relaxed each cell's atoms again at its volume, to 0.003 eV/Å, and found its force constants by perturbation theory, at 500 eV and Γ. They were interpolated to 4×4×4 wavevectors, with the long-ranged forces of the Born charges. A mode's diffusivity sums its couplings to the others by the heat flux, and we gave that sum's delta function a Gaussian's standard deviation of 1 to 1.2 meV, which is four spacings of the lower half of the modes. The modes have Bose–Einstein statistics, and the structure is frozen at every temperature. Anharmonicity, the long free paths of sound waves, any electrons' heat and a film's interfaces are left out.", "known_error": "It usually reads low, and it failed its check on films. For about 55 bulk oxide glasses at room temperature, it gave a median 0.8 of the measured value, and 0.65 to 1.1 for eight in ten. About a quarter of those were measured as diffusivities, which we multiplied by our own heat capacities. For 19 oxide and nitride films the median was 0.8 too, but that range was 0.5 to 1.6, and it predicted the changes between one laboratory's films no better than assuming none. In–Zn and In–Ga–Zn oxides read 0.45 to 0.75, and no oxide of Hf or Zr could be checked. Other temperatures are nearly unchecked, and the cold values can be much lower still, as Si₃N₄'s was at 100 K.", "numerical_tests": "In tests on three to fourteen oxide cells each, other k-points, a higher cutoff or HSE06 moved the value at 300 K by under 2%. Twice the atoms moved Al₂O₃'s by 2%, and SiO₂'s by −1 ± 8%. VASP's force constants, with our own sum, agreed within 3% in two cells.", "at_300_k_w_per_m_k": 0.825, "its_standard_error_over_the_cells": 0.03, "by_cell_at_300_k_w_per_m_k": {"1": 0.866, "2": 0.814, "3": 0.907, "4": 0.756, "5": 0.753, "6": 0.851}, "thermal_diffusivity_at_300_k_mm2_per_s": 0.345, "by_temperature_w_per_m_k": {"100 K": 0.411, "150 K": 0.567, "200 K": 0.682, "250 K": 0.765, "300 K": 0.825, "400 K": 0.9, "500 K": 0.943, "600 K": 0.968}}, "minimum_thermal_conductivity": {"method": "Cahill and Pohl's formula, for comparison, with the speeds of sound from Voigt's averages of VASP's r²SCAN+rVV10 elastic constants. For those a learned potential proposed how the ions follow a strain.", "known_error": "For about 75 oxides and nitrides, the value at 300 K was a median 1.0 times the measured one, and 0.7 to 1.6 for eight in ten. Such cells' Young's moduli average about a fifth under the measured ones, so the speeds are probably a tenth low.", "longitudinal_and_transverse_speeds_km_per_s": [4.83, 2.58], "at_300_k_w_per_m_k": 0.91, "at_high_temperature_w_per_m_k": 1.0}, "thermodynamics": {"method": "Our harmonic sums over the same r²SCAN+rVV10 modes of our DFT code, at constant volume.", "known_error": "They weren't checked against measurements. They leave out anharmonicity, expansion, the glass transition and the configurational entropy.", "heat_capacity_j_per_g_k": {"100 K": 0.149, "150 K": 0.225, "200 K": 0.284, "250 K": 0.327, "300 K": 0.36, "400 K": 0.401, "500 K": 0.425, "600 K": 0.44}, "vibrational_entropy_at_300_k_j_per_k_and_mole_of_atoms": 19.8, "zero_point_energy_mev_per_atom": 69.2}, "vibrations": {"method": "Our sums over the same harmonic r²SCAN+rVV10 modes and Allen–Feldman diffusivities of our DFT code, with the cells pooled. A participation ratio is 1 where all atoms share a mode's energy equally.", "known_error": "They weren't checked against measurements. In four cells of various glasses, VASP's wavenumbers agreed within about 5 cm⁻¹ (root mean square). So small a cell describes the lowest band poorly, and overstates a localised mode's participation ratio.", "columns": ["per cent of the modes", "their mean diffusivity in mm²/s", "per cent of the conductivity at 300 K", "their mean participation ratio at Γ", "per cent of the infrared intensity at Γ, by the Born charges of every cell"], "by_wavenumber_per_cm": {"0 to 50": [1.8, 0.862, 5.8, 0.21, 0.1], "50 to 100": [7.2, 0.514, 14.0, 0.24, 0.7], "100 to 150": [9.0, 0.425, 14.4, 0.31, 1.6], "150 to 200": [9.0, 0.365, 11.9, 0.37, 3.7], "200 to 250": [9.1, 0.321, 10.2, 0.39, 6.3], "250 to 300": [8.6, 0.298, 8.6, 0.4, 10.0], "300 to 350": [7.5, 0.282, 6.7, 0.4, 11.5], "350 to 400": [7.2, 0.286, 6.1, 0.37, 11.8], "400 to 450": [6.9, 0.264, 5.0, 0.33, 9.6], "450 to 500": [5.9, 0.263, 4.0, 0.31, 8.7], "500 to 550": [5.4, 0.263, 3.3, 0.26, 8.3], "550 to 600": [4.9, 0.279, 2.9, 0.25, 7.8], "600 to 650": [4.3, 0.285, 2.3, 0.25, 6.3], "650 to 700": [3.4, 0.282, 1.6, 0.23, 5.1], "700 to 750": [2.6, 0.312, 1.2, 0.25, 2.7], "750 to 800": [2.3, 0.302, 0.9, 0.22, 2.3], "800 to 850": [2.2, 0.217, 0.6, 0.16, 1.4], "850 to 900": [1.7, 0.116, 0.2, 0.1, 1.1], "900 to 950": [0.9, 0.07, 0.1, 0.06, 0.8], "950 to 1000": [0.3, 0.037, 0.0, 0.04, 0.2]}}, "dielectric_response": {"method": "Perturbation theory in r²SCAN+rVV10 by our DFT code, on a shifted 2×2×2 mesh, with the ions' part from the harmonic modes at Γ. One soft mode can dominate that part in a cell, so these are medians over every cell.", "known_error": "These weren't themselves checked against measurements. In 356 oxide cells both constants were a median 2% above those of a method in VASP, whose static constant erred by about 25% against measured oxides. That one was 1.6 to 1.8 times too high for five of nine films with much La or Zr, and only 0.4 to 0.6 of the four highest measured constants, those of Nb₂O₅, SrTa₂O₆, LaLuO₃ and a bismuth borate.", "electronic_dielectric_constant": 4.44, "static_dielectric_constant": 20.6, "mean_born_charges_e": {"O": -2.48, "Ta": 5.91, "Y": 4.06, "Zr": 5.22}}, "run_times": ["r²SCAN+rVV10 relaxation, perturbation theory with a field and Allen–Feldman sums in our DFT code, 6 runs (97 to 101 atoms): 465 to 699 s each on 16 vCPUs (AMD EPYC)."]}